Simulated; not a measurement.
{"formula": "Pb2OsO6", "space_group": "P2_1/c", "property": "electric field gradients and quadrupole couplings", "method": {"name": "r²SCAN", "program": "dft", "known_error": "These runs use's own PAW data, which differ from the ground state's."}, "notes": ["The gradients are for atoms at rest. Vzz is the tensor's principal value of largest size. A coupling is the size of eQVzz/h, for the isotope's tabulated quadrupole moment Q (Stone, IAEA, INDC(NDS)-0833, 2021). A site's number counts its element's sites in the structure's order.", "Spin–orbit coupling is left out, which can move the gradients at and beside Pb and Os. In our tests it moved some heavy elements' by next to nothing, and Bi's in Bi₂Se₃ by over half.", "We haven't compared a gradient at Pb and Os with measurement, so the known error doesn't cover it."], "caution": "Some of these results are doubtful; see the notes after them.", "structure": {"cell": {"a": 5.744, "b": 5.855, "c": 9.589, "beta": 119.63}, "sites": [["Pb", "4e", 0.3119, 0.0723, 0.7749], ["Os", "2a", 0, 0, 0], ["O", "4e", 0.0303, 0.0946, 0.1937], ["O", "4e", 0.224, 0.7449, 0.6015], ["O", "4e", 0.3078, 0.1737, 0.0459]], "relaxed_in": "r²SCAN", "starting_structure": "a calculated one from the Alexandria database"}, "values": {"sites": {"Pb": {"Vzz_1e21_V_per_m2": 17.7, "asymmetry": 0.07}, "Os": {"Vzz_1e21_V_per_m2": 3.74, "asymmetry": 0.85, "Vzz_axis": "towards a neighbouring O", "isotope": "189Os", "quadrupole_coupling_size_MHz": 77.8, "highest_NQR_line_MHz": 43.4}, "O1": {"Vzz_1e21_V_per_m2": -5.06, "asymmetry": 0.75, "isotope": "17O", "quadrupole_coupling_size_MHz": 3.13, "highest_NQR_line_MHz": 0.863}, "O2": {"Vzz_1e21_V_per_m2": -3.49, "asymmetry": 0.54, "isotope": "17O", "quadrupole_coupling_size_MHz": 2.16, "highest_NQR_line_MHz": 0.617}, "O3": {"Vzz_1e21_V_per_m2": -2.18, "asymmetry": 0.31, "isotope": "17O", "quadrupole_coupling_size_MHz": 1.35, "highest_NQR_line_MHz": 0.397}}}, "ground_state": {"method": "r²SCAN", "program": "dft", "energy_above_hull_meV_per_atom": 9, "magnetic_order": "none"}, "notes_on_the_results": {"notes": ["By Löwdin's projections in the DFT code, Os's d orbitals hold 5.47 electrons, and dxy + dx²−y² − (dxz + dyz)/2 − dz² is +0.12, with z along the axis of Vzz. These counts move charge from anions to cations, so they compare only between sites with like neighbours, and to about 0.03 electron. A positive imbalance makes Vzz more positive, but uneven p orbitals, which aren't counted, often outweigh it.", "At Pb, O1, O2 and O3, a coarser mesh of k-points may change the gradient by up to a quarter, or by 0.04 × 10²¹ V/m² where it is small.", "Where the asymmetry is near 1, Vzz's sign and axis say little.", "The remaining notes are on the crystal's structure and ground state.", "The ground state's bands, in r²SCAN, touch or overlap only slightly, and that functional can close a real gap."]}, "run_times": {"this_property": ["r²SCAN single point with electric field gradients (18 atoms, 648 k-points): 1.8 min on 4 vCPUs (Intel Xeon).", "r²SCAN single point with electric field gradients on a coarser k-mesh as a check (18 atoms, 336 k-points): 71 s on 4 vCPUs (Intel Xeon).", "r²SCAN single point (18 atoms, 336 k-points): 26 s on 16 vCPUs (Intel Xeon).", "Together these used 19 vCPU-minutes."]}}